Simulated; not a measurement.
{"formula": "Sc8N5", "space_group": "R-3m", "property": "relaxed structure and formation energy", "method": {"name": "r²SCAN", "program": "dft", "known_error": "On compounds other than oxides and halides in our tests, it missed measured formation enthalpies by 0.06 eV per atom and volumes by 1.6% on average. Its competing phases and elements may have used any of our builds. Put on one zero, their energies agreed within 0.13 meV per atom in nine of ten, but about one magnetic run in fifty ended in another state."}, "notes": ["A learned potential took the relaxation's first steps, and DFT finished it. No distortion of lower symmetry was looked for, except any that an order of spins or orbitals brings, so the crystal may be unstable against one.", "The hull is built from a list of measured and predicted phases of these elements, in the same method. Most of those were relaxed by a learned potential and then loosely by DFT, which in a few left the potential's cell as it was.", "In our tests the cohesive energies of 22 transition metals missed by 0.4 eV per atom on average, and a compound carries its elements' errors in proportion.", "The states at the Fermi level are averaged over about 0.1 eV.", "A label such as Sc1 counts that element's sites, in the structure's order.", "The formation energy is relative to hcp Sc (ferromagnetic in r²SCAN, unlike the real metal; the moments lower that metal by about 40 meV per Sc atom) and N₂ molecules.", "Our list of phases has no other structure of this formula, so none was compared."], "structure": {"cell": {"a": 3.213, "c": 63.502}, "sites": [["Sc", "6c", 0, 0, 0.0593], ["Sc", "6c", 0, 0, 0.1895], ["Sc", "6c", 0, 0, 0.3137], ["Sc", "6c", 0, 0, 0.4388], ["N", "3a", 0, 0, 0], ["N", "6c", 0, 0, 0.1247], ["N", "6c", 0, 0, 0.3751]], "relaxed_in": "r²SCAN", "before_relaxation": {"source": "a calculated one, made by putting other elements into a structure from the Materials Project or the Crystallography Open Database and relaxing it with the learned potential PET-OMat", "space_group": "R-3m", "cell": {"a": 3.228, "c": 63.599}, "sites": [["Sc", "6c", 0, 0, 0.0594], ["Sc", "6c", 0, 0, 0.1896], ["Sc", "6c", 0, 0, 0.3137], ["Sc", "6c", 0, 0, 0.4387], ["N", "3a", 0, 0, 0], ["N", "6c", 0, 0, 0.1246], ["N", "6c", 0, 0, 0.3753]]}}, "values": {"formation_energy_eV_per_atom": -1.665, "energy_above_hull_meV_per_atom": 28, "cohesive_energy_eV_per_atom": 5.99, "band_gap_eV": 0.0, "states_at_fermi_level_per_eV_per_atom": 0.48, "unenhanced_sommerfeld_coefficient_mJ_per_K2_per_mol_of_atoms": 1.13, "density_g_per_cm3": 3.77, "volume_Å3_per_atom": 14.55, "magnetic_order": "none", "dimensions_of_bonding": 3, "is_polar": false, "nearest_neighbours_Å": {"Sc–N": 2.16}, "neighbours": {"Sc1": "3 N at 2.16 Å and 12 Sc (3 at 3.13, 6 at 3.21 and 3 at 3.47 Å)", "Sc2 and Sc4": "3 N at 2.22 Å and 12 Sc at 3.06 to 3.47 Å", "Sc3": "6 N (3 at 2.24 and 3 at 2.33 Å) and 12 Sc (3 at 3.11, 3 at 3.13 and 6 at 3.21 Å) [ScN₆ octahedron]", "N1 and N2": "6 Sc at 2.22 to 2.24 Å", "N3": "6 Sc (3 at 2.16 and 3 at 2.33 Å)"}, "lowest_mixture_of_other_formulas": [{"formula": "Sc6N5", "space_group": "C2/m", "share_of_atoms": 0.846, "formation_energy_eV_per_atom": -2.002, "structure_is_from": "Alexandria"}, {"formula": "Sc", "share_of_atoms": 0.154}], "energy_above_that_mixture_meV_per_atom": 28}, "notes_on_the_results": {"notes": ["Through their 3 N, Sc1, Sc2 and Sc4 each share edges with 3 Sc, and corners with 9 Sc (Sc–N–Sc 93 to 180°). Through its 6 N, Sc3 shares edges with 12 Sc, and corners with 6 Sc (Sc–N–Sc 174 to 180°).", "No lower state came from starting with parallel or opposed spins."]}, "run_times": {"relaxation_and_ground_state": ["The learned potential PET-MAD, first guess at the structure, which DFT may not use (13 atoms): 12 s on 4 vCPUs (AMD EPYC).", "r²SCAN single point, 11 runs (13 atoms): from 8 s (256 k-points, light settings) to 43 s (256 k-points, spin-polarised, light settings) on 4 vCPUs (AMD EPYC), summing to 3.5 min.", "r²SCAN single point, 2 runs (26 atoms, spin-polarised, light settings): 15 s (121 k-points) and 30 s (196 k-points) on 16 vCPUs.", "r²SCAN relaxation (13 atoms, 256 k-points, 5 steps): 4 s on 16 vCPUs (AMD EPYC).", "r²SCAN single point with band energies (13 atoms, 361 k-points, bands at 148 k-points): 11 s on 16 vCPUs (AMD EPYC).", "Together these used 31 vCPU-minutes."]}}